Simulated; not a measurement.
{"formula": "Y6Rh2N", "space_group": "P2_1/c", "property": "plasma frequency and Fermi velocity", "method": {"name": "r²SCAN", "program": "The DFT code and BoltzTraP2 26.3.1", "known_error": "In our tests on 28 metals, its plasma frequencies missed the measured ones by 13% in the median and were mostly too high, most of all in the magnets Fe and FeSn, at 1.7 and 2.6 times the measured."}, "notes": ["BoltzTraP2 interpolated the bands from 994 irreducible k-points. The sums over the Fermi surface are at 300 K, without spin–orbit coupling. The plasma frequency is Drude's, unscreened. All electrons are taken to have one mean free path λ, which isn't calculated. Correlations that make electrons heavier are left out."], "structure": {"cell": {"a": 6.494, "b": 6.993, "c": 11.329, "beta": 124.14}, "sites": [["Y", "4e", 0.1305, 0.042, 0.2428], ["Y", "4e", 0.2359, 0.6946, 0.0606], ["Y", "4e", 0.3638, 0.1752, 0.0569], ["Rh", "4e", 0.2852, 0.0891, 0.7542], ["N", "2a", 0, 0, 0]], "relaxed_in": "r²SCAN", "starting_structure": "a calculated one from the Alexandria database"}, "values": {"plasma_frequency_eV": 1.88, "rms_fermi_velocity_1e5_m_per_s": 2.0, "resistivity_times_mean_free_path_1e-16_ohm_m2": 30.3, "lowest_plasma_frequency_eV": 1.67, "highest_plasma_frequency_eV": 2.0, "resistivity_times_mean_free_path_along_best_axis_1e-16_ohm_m2": 28.6, "resistivity_times_mean_free_path_along_worst_axis_1e-16_ohm_m2": 33.8}, "ground_state": {"method": "r²SCAN", "program": "dft", "energy_above_hull_meV_per_atom": 34, "magnetic_order": "none"}, "notes_on_the_results": {"notes": ["The plasma frequency is 2.00 eV at 10° from a, 1.94 along b and 1.67 at 10° from the normal to the ab plane, with a root mean square of 1.88. On their own k-mesh, these sums have 0.80 states per eV and atom at the Fermi level.", "The resistivity times λ is 28.6 × 10⁻¹⁶ Ω m² at 12° from a, 29.0 along b and 33.8 at 12° from the normal to the ab plane, with a harmonic mean of 30.3."]}, "run_times": {"this_property": ["r²SCAN single point with band energies, 8 runs (18 atoms, 96 k-points): from 18 s (bands at 63 k-points) to 50 s (bands at 497 k-points) on 16 vCPUs (AMD EPYC), summing to 4.5 min.", "BoltzTraP2, band interpolation and Boltzmann transport, 4 runs (18 atoms): from 3 s (9 bands, 63 irreducible k-points) to 5 s (10 bands, 994 irreducible k-points) on 4 vCPUs (Intel Xeon), summing to 14 s.", "Together these used 73 vCPU-minutes."]}}